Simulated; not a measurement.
{"material": "amorphous SiO₂/largely crystalline HfO₂ with an oxide layer of 75% Mg and 25% Ta", "family": "dipole layers between amorphous silica and largely crystalline hafnia", "design": {"dopant": "Mg", "codopant": "Ta", "share": 25}, "added_cations_1e14_per_cm2": {"Mg": 5.44, "Ta": 1.81}, "method": "Learned potentials made this structure. NEP89 quenched the two films, and PET-MAD relaxed them, and then, with every mass set to 25 u, melted the middle of the stack at 5000 K, held it at 3200 K for 4.5 ps, cooled it to 1400 K in 9 ps and then to 100 K, and relaxed it. r²SCAN at 500 eV (PAW, Γ point, dipole correction) then relaxed it for up to 12 steps, towards 0.12 eV/Å. Atoms tagged 0 stayed where the potentials put them, and those tagged 2 moved as one body. The undoped stacks' and crystalline oxides' values were calculated beforehand in the DFT code, with the same PAW files. A threshold shift is the vacuum step of a blank, which is the same stack with a layer of HfO₂, less this stack's.", "check_against_measurements": "This method missed its check: for six elements, differences between mean shifts were 0.32 V off, where 0.25 was allowed and predicting no change gives 0.44. That supports a large change's direction, and not its size. The other quantities are unchecked.", "limits": "There is no silicon channel, gate metal or fixed charge, and the layer was put at the interface by hand. The potentials have no explicit long-range electrostatics. PET-MAD's energies favour large dipoles more than r²SCAN's do, so it probably exaggerates differences between layers. The slab's free faces can set its gap. The melt's height is fixed by an assumed volume for each oxide, which the added thickness mostly repeats.", "note": "This is one small glass. Its step scatters from glass to glass by 0.6 to 1.2 V, depending on the layer, so only the mean of many is a prediction. A state's shares are as the DFT code divides it among the atoms, and another division would give other shares.", "zero_of_the_shifts": "The blank only adds HfO₂ to HfO₂, which should shift nothing, yet its vacuum step lies 0.26 ± 0.05 V from that of the stack with no layer, for an unknown cause. So the zero of these shifts is unsure by about that much, and those from the blank were mostly more negative than the measured ones.", "threshold_shift_of_all_cells_V": {"mean": -0.267, "standard_error": 0.081, "cells": 128, "mean_from_the_stack_with_no_layer": -0.003}, "r2SCAN": {"vacuum_step_hafnia_less_silica_eV": -1.414, "slab_gap_eV": 3.643, "highest_filled_state_shares": {"O": 0.94, "Si": 0.04, "Hf": 0.0, "Mg": 0.01, "Ta": 0.0}, "lowest_empty_state_shares": {"O": 0.33, "Si": 0.01, "Hf": 0.08, "Mg": 0.02, "Ta": 0.56}, "threshold_shift_V": -0.208, "largest_force_left_eV_per_angstrom": 0.089, "dopants": {"Mg": {"effective_coordination_number": 4.32, "oxygen_bond_angstrom": 1.994, "share_of_its_oxygens_on_Si": 0.32, "share_of_its_oxygens_on_Hf": 0.47}, "Ta": {"effective_coordination_number": 4.94, "oxygen_bond_angstrom": 1.962, "share_of_its_oxygens_on_Si": 0.25, "share_of_its_oxygens_on_Hf": 0.5}}, "Si_O_Si_bridges": 44, "oxygens_on_one_Si": 8, "O_O_bonds": 0}, "structure_from_the_learned_potentials": {"cell_angstrom": [10.5, 10.5, 28.0], "elements": "O Si O Si O O O Si Si Si Si O O O O O O O Si O O O O O O O O Si Si O O O Si Si Si Si O O O O O Si O Si Si O O Si O O O Si Si Si O O Si O O O O O O O O O O Si Si O O Si O O O O Hf O Hf O Hf O O O O O O O Hf O O O O Hf O Hf Hf Hf Hf Hf O O O O O O O O Hf Hf O O O O O O O O Hf Hf O O Hf O Hf O O Hf O Hf O Hf O O Hf O Hf O Hf Hf O Hf O O O O Mg Ta Ta Mg O O O Mg O Mg O Mg O O Mg O O", "tags": "1110001101110111100011001101110100101100111100011110000000010000010000011221121111111212211212212211222212111121112221121222222221121121221211221111111111111111111", "positions_angstrom": [[7.469, 6.428, 12.217], [3.617, 2.177, 11.987], [6.618, 2.522, 9.659], [8.991, 2.382, 6.142], [5.299, 9.043, 7.041], [9.316, 6.219, 5.056], [3.304, 1.257, 13.293], [9.233, 1.348, 11.227], [4.609, 7.704, 7.624], [0.906, 5.437, 10.064], [6.483, 2.604, 11.257], [1.658, 10.236, 9.894], [9.418, 9.768, 7.403], [10.013, 10.492, 11.561], [7.184, 5.537, 9.735], [3.206, 6.735, 13.874], [4.261, 5.166, 9.363], [3.86, 3.095, 7.929], [1.38, 1.75, 6.501], [6.755, 5.609, 5.048], [2.217, 6.515, 10.28], [4.407, 7.75, 9.229], [10.026, 8.776, 5.055], [5.055, 3.831, 5.79], [8.903, 4.202, 13.345], [8.81, 1.175, 9.674], [8.08, 2.36, 7.496], [3.867, 6.53, 10.159], [10.295, 3.937, 12.519], [0.183, 7.752, 17.307], [10.437, 7.407, 7.254], [5.216, 1.841, 11.828], [5.292, 5.45, 5.722], [2.692, 6.386, 6.073], [2.604, 0.843, 9.243], [8.342, 5.941, 8.682], [5.005, 6.407, 11.333], [9.923, 5.672, 9.342], [0.071, 2.704, 6.414], [8.96, 0.892, 5.437], [1.756, 4.24, 9.343], [0.598, 9.442, 10.833], [0.479, 5.093, 11.609], [7.312, 6.762, 13.809], [9.948, 10.167, 5.905], [8.339, 5.241, 7.241], [8.464, 3.611, 5.223], [7.535, 1.543, 8.746], [10.246, 8.605, 9.704], [1.298, 8.601, 11.951], [6.372, 4.129, 11.746], [4.161, 2.634, 6.407], [5.199, 0.071, 7.556], [8.218, 5.172, 5.622], [0.951, 0.298, 5.903], [2.693, 2.35, 5.735], [10.4, 7.28, 5.623], [2.547, 5.174, 7.166], [3.906, 0.121, 8.534], [6.738, 8.261, 13.939], [8.208, 7.57, 8.522], [5.4, 6.366, 7.089], [3.919, 6.022, 5.039], [6.625, 0.3, 8.264], [1.715, 1.569, 8.064], [3.003, 1.794, 10.516], [4.995, 1.237, 6.43], [9.597, 8.398, 8.253], [3.162, 4.442, 8.494], [3.12, 7.67, 6.967], [1.366, 6.71, 5.221], [6.482, 5.663, 11.212], [0.745, 6.0, 15.407], [1.75, 9.685, 22.957], [1.751, 6.187, 22.961], [6.156, 5.891, 14.546], [4.245, 4.517, 18.799], [1.748, 2.685, 22.958], [6.421, 2.371, 17.288], [0.248, 6.085, 19.236], [3.87, 1.083, 18.905], [5.701, 4.431, 17.275], [0.011, 2.587, 19.243], [5.531, 6.062, 19.294], [0.39, 4.225, 17.235], [4.155, 4.437, 20.948], [2.092, 0.566, 18.374], [9.405, 4.443, 20.946], [2.901, 7.936, 22.533], [5.092, 9.916, 19.041], [8.955, 9.432, 15.853], [9.408, 7.935, 20.948], [4.571, 1.37, 17.013], [2.897, 0.936, 22.53], [6.676, 0.938, 21.144], [1.278, 6.061, 17.42], [0.315, 9.685, 21.428], [5.566, 6.187, 21.432], [6.72, 6.288, 17.71], [6.104, 9.476, 17.374], [9.402, 0.942, 20.945], [1.43, 4.437, 21.143], [9.441, 9.689, 22.896], [9.439, 2.69, 22.897], [7.624, 8.244, 18.001], [9.443, 6.187, 22.903], [10.115, 0.982, 17.155], [8.943, 0.75, 14.094], [9.398, 7.846, 18.844], [9.333, 4.426, 18.736], [6.68, 4.438, 21.142], [8.782, 6.546, 14.538], [9.972, 9.726, 19.298], [0.696, 9.249, 14.665], [4.151, 0.937, 20.947], [7.002, 6.187, 22.961], [4.192, 9.688, 22.905], [5.862, 10.34, 15.559], [2.593, 4.871, 13.827], [8.147, 0.938, 22.529], [5.521, 7.625, 16.727], [4.192, 6.184, 22.901], [8.151, 7.936, 22.532], [1.435, 7.936, 21.142], [2.898, 4.435, 22.532], [6.999, 2.689, 22.959], [6.682, 7.936, 21.143], [5.562, 2.688, 21.431], [7.001, 9.686, 22.958], [9.082, 1.019, 18.858], [9.341, 2.97, 15.56], [5.563, 9.686, 21.432], [8.034, 2.931, 18.492], [7.358, 0.596, 17.865], [0.312, 2.687, 21.428], [2.848, 3.039, 18.5], [8.149, 4.438, 22.531], [1.426, 0.936, 21.141], [1.325, 2.152, 17.488], [0.314, 6.188, 21.432], [5.339, 2.645, 19.241], [3.737, 0.612, 15.11], [4.157, 7.942, 20.95], [4.189, 2.686, 22.9], [7.786, 1.831, 11.974], [3.509, 4.062, 15.256], [8.049, 2.501, 14.093], [10.251, 0.204, 15.332], [9.663, 4.738, 15.277], [10.058, 7.805, 15.418], [8.524, 5.261, 16.81], [8.203, 6.072, 19.138], [10.199, 2.603, 11.605], [5.398, 4.314, 15.268], [3.098, 5.881, 17.959], [2.181, 8.426, 13.609], [0.737, 3.938, 13.859], [7.488, 9.891, 14.562], [3.543, 9.262, 14.788], [1.73, 1.177, 15.692], [4.846, 7.655, 14.777], [3.296, 3.731, 12.321], [6.54, 2.729, 15.333]]}, "structure_after_r2SCAN": {"cell_angstrom": [10.5, 10.5, 28.0], "elements": "O Si O Si O O O Si Si Si Si O O O O O O O Si O O O O O O O O Si Si O O O Si Si Si Si O O O O O Si O Si Si O O Si O O O Si Si Si O O Si O O O O O O O O O O Si Si O O Si O O O O Hf O Hf O Hf O O O O O O O Hf O O O O Hf O Hf Hf Hf Hf Hf O O O O O O O O Hf Hf O O O O O O O O Hf Hf O O Hf O Hf O O Hf O Hf O Hf O O Hf O Hf O Hf Hf O Hf O O O O Mg Ta Ta Mg O O O Mg O Mg O Mg O O Mg O O", "tags": "1110001101110111100011001101110100101100111100011110000000010000010000011221121111111212211212212211222212111121112221121222222221121121221211221111111111111111111", "positions_angstrom": [[7.481, 6.39, 12.155], [3.615, 2.133, 11.929], [6.617, 2.528, 9.625], [8.991, 2.382, 6.142], [5.299, 9.043, 7.041], [9.316, 6.219, 5.056], [3.266, 1.189, 13.199], [9.234, 1.323, 11.181], [4.609, 7.704, 7.624], [0.907, 5.432, 10.054], [6.474, 2.589, 11.217], [1.663, 10.198, 9.86], [9.418, 9.768, 7.403], [10.041, 10.49, 11.534], [7.164, 5.512, 9.696], [3.14, 6.638, 13.794], [4.264, 5.172, 9.348], [3.86, 3.095, 7.929], [1.38, 1.75, 6.501], [6.755, 5.609, 5.048], [2.217, 6.512, 10.262], [4.41, 7.749, 9.227], [10.026, 8.776, 5.055], [5.055, 3.831, 5.79], [8.882, 4.15, 13.267], [8.801, 1.124, 9.64], [8.08, 2.36, 7.496], [3.867, 6.528, 10.152], [10.285, 3.895, 12.459], [0.037, 7.649, 17.206], [10.437, 7.407, 7.254], [5.218, 1.808, 11.79], [5.292, 5.45, 5.722], [2.692, 6.386, 6.073], [2.595, 0.82, 9.221], [8.342, 5.941, 8.682], [5.007, 6.393, 11.322], [9.916, 5.662, 9.346], [0.071, 2.704, 6.414], [8.96, 0.892, 5.437], [1.757, 4.234, 9.339], [0.603, 9.426, 10.807], [0.493, 5.081, 11.605], [7.259, 6.672, 13.746], [9.948, 10.167, 5.905], [8.339, 5.241, 7.241], [8.464, 3.611, 5.223], [7.534, 1.536, 8.73], [10.235, 8.595, 9.698], [1.279, 8.541, 11.899], [6.354, 4.106, 11.717], [4.161, 2.634, 6.407], [5.199, 0.071, 7.556], [8.218, 5.172, 5.622], [0.951, 0.298, 5.903], [2.693, 2.35, 5.735], [10.4, 7.28, 5.623], [2.547, 5.174, 7.166], [3.906, 0.121, 8.534], [6.658, 8.157, 13.883], [8.208, 7.57, 8.522], [5.4, 6.366, 7.089], [3.919, 6.022, 5.039], [6.625, 0.3, 8.264], [1.715, 1.569, 8.064], [2.994, 1.782, 10.47], [4.995, 1.237, 6.43], [9.597, 8.398, 8.253], [3.162, 4.442, 8.494], [3.12, 7.67, 6.967], [1.366, 6.71, 5.221], [6.472, 5.634, 11.169], [0.669, 5.901, 15.315], [1.545, 9.548, 22.826], [1.546, 6.05, 22.831], [6.11, 5.766, 14.441], [4.109, 4.367, 18.664], [1.543, 2.548, 22.827], [6.292, 2.23, 17.183], [0.076, 5.963, 19.12], [3.709, 0.938, 18.776], [5.575, 4.295, 17.154], [-0.148, 2.46, 19.116], [5.354, 5.931, 19.166], [0.272, 4.136, 17.137], [3.95, 4.301, 20.817], [1.932, 0.44, 18.24], [9.199, 4.306, 20.816], [2.695, 7.799, 22.402], [4.926, 9.774, 18.9], [8.836, 9.347, 15.731], [9.203, 7.798, 20.818], [4.435, 1.245, 16.896], [2.692, 0.799, 22.4], [6.47, 0.801, 21.014], [1.146, 5.974, 17.338], [0.109, 9.548, 21.297], [5.36, 6.05, 21.302], [6.558, 6.158, 17.601], [5.963, 9.34, 17.242], [9.196, 0.805, 20.814], [1.225, 4.301, 21.012], [9.236, 9.552, 22.765], [9.234, 2.553, 22.767], [7.478, 8.11, 17.858], [9.238, 6.05, 22.773], [9.984, 0.852, 17.038], [8.863, 0.653, 13.953], [9.231, 7.719, 18.717], [9.182, 4.3, 18.615], [6.474, 4.302, 21.011], [8.712, 6.447, 14.488], [9.818, 9.591, 19.179], [0.61, 9.146, 14.59], [3.946, 0.8, 20.817], [6.797, 6.05, 22.83], [3.987, 9.551, 22.775], [5.76, 10.248, 15.451], [2.548, 4.771, 13.758], [7.941, 0.801, 22.399], [5.367, 7.497, 16.613], [3.987, 6.048, 22.77], [7.946, 7.799, 22.401], [1.23, 7.8, 21.011], [2.692, 4.298, 22.401], [6.793, 2.552, 22.828], [6.477, 7.799, 21.013], [5.356, 2.551, 21.301], [6.796, 9.549, 22.828], [8.94, 0.884, 18.728], [9.324, 2.853, 15.436], [5.358, 9.549, 21.302], [7.899, 2.797, 18.349], [7.211, 0.451, 17.774], [0.107, 2.551, 21.298], [2.703, 2.9, 18.384], [7.944, 4.301, 22.4], [1.221, 0.8, 21.01], [1.181, 2.043, 17.37], [0.109, 6.051, 21.301], [5.19, 2.505, 19.117], [3.636, 0.524, 15.021], [3.952, 7.806, 20.82], [3.983, 2.55, 22.769], [7.784, 1.818, 11.909], [3.463, 3.902, 15.146], [8.012, 2.421, 14.007], [10.15, 0.11, 15.213], [9.595, 4.645, 15.208], [9.958, 7.728, 15.327], [8.399, 5.116, 16.699], [8.034, 5.939, 19.013], [10.186, 2.6, 11.499], [5.347, 4.177, 15.129], [2.958, 5.724, 17.831], [2.107, 8.326, 13.56], [0.719, 3.816, 13.79], [7.377, 9.82, 14.436], [3.454, 9.173, 14.719], [1.61, 1.092, 15.573], [4.763, 7.544, 14.665], [3.305, 3.689, 12.25], [6.493, 2.601, 15.237]]}, "run_times": ["melt and quench of 2 cells with the learned potential PET-MAD, 64 runs (163 atoms): 2,509 to 5,820 s each on 4 vCPUs (AMD EPYC, Intel Xeon).", "r²SCAN relaxation, 128 runs (163 atoms): 96 to 949 s each on 16 vCPUs (AMD EPYC, Intel Xeon).", "HSE06 single point, 4 runs (163 atoms): 372 to 1,101 s each on 16 vCPUs (AMD EPYC, Intel Xeon)."]}